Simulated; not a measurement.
{"formula": "PbGa2Br8", "space_group": "C2/m", "property": "orbital make-up of the electronic states", "method": {"name": "r²SCAN+rVV10, with Löwdin's projections of the states", "program": "our DFT code", "known_error": "In our tests on 61 crystals, our DFT code and VASP agreed within 0.05 eV on a centre and 1 point on a share nine times in ten, but another choice of orbitals often changes a share by 10 to 60% of itself, and typically moves a centre by 0.1 eV, or by 0.3 for an early metal's d and 0.7 for a metal's p."}, "notes": ["Our DFT code projects the states on free atoms' orbitals, made orthogonal by Löwdin's method, and our own script averages over energy, so counts and shares are approximate.", "A shell's centre is the mean energy of the middle 80% of its filled states, over all its element's atoms, and its marks are the means around their 10% and 90% points. Its count includes its share of the bonds, so a formally empty shell has one too.", "Energies are from the valence-band top, and states are counted down to −17 eV. A shell may have gaps between its marks, so its centre is a mean and needn't be a level. Weight in a distant band can pull a mark far out, and the centre too.", "The shares of the highest filled and the lowest empty state are means over any states that are degenerate with them. Those within 0.3 eV can differ, since a flatter band nearby can outweigh that state.", "The rest of the states lies in shells that aren't named, such as most elements' outer s, or in no orbital, as between the atoms.", "These states are calculated without spin–orbit coupling, which would split Br 4p and Pb 6p.", "The remaining notes are on the crystal's structure and ground state.", "Without spin–orbit coupling, the gap in r²SCAN+rVV10 of a halide of Tl or Pb is typically about 10% too narrow.", "With spin–orbit coupling a gap in r²SCAN+rVV10 is usually too narrow, so it needn't be nearer the real one than the gap without."], "values": {"filled_shells": {"Pb 6s": {"electrons_per_atom": 2.0, "centre_eV": -6.34, "lower_mark_eV": -7.2, "upper_mark_eV": -0.5}, "Pb 6p": {"electrons_per_atom": 1.3, "centre_eV": null, "lower_mark_eV": null, "upper_mark_eV": -1.4}, "Ga 4s": {"electrons_per_atom": 0.9, "centre_eV": -7.15, "lower_mark_eV": -14.5, "upper_mark_eV": -5.4}, "Ga 4p": {"electrons_per_atom": 1.6, "centre_eV": null, "lower_mark_eV": null, "upper_mark_eV": -2.1}, "Br 4p": {"electrons_per_atom": 5.3, "centre_eV": -1.52, "lower_mark_eV": -3.7, "upper_mark_eV": -0.3}}, "shares_within_0.3_eV_of_the_valence_band_top_percent": {"Br 4p": 93, "Pb 6s": 6, "the rest": 1}, "shares_within_0.3_eV_of_the_conduction_band_bottom_percent": {"Ga 4s": 39, "Br 4p": 36, "Pb 6p": 11, "Ga 4p": 2, "the rest": 12}, "shares_of_the_highest_filled_state_percent": {"Br 4p": 86, "Pb 6s": 13, "the rest": 1}, "shares_of_the_lowest_empty_state_percent": {"Ga 4s": 42, "Br 4p": 37, "Pb 6p": 8, "the rest": 12}}, "structure": {"cell": {"a": 14.119, "b": 8.023, "c": 6.66, "beta": 96.64}, "sites": [["Pb", "2a", 0, 0, 0], ["Ga", "4i", 0.1855, 0, 0.6333], ["Br", "4i", 0.185, 0, 0.2792], ["Br", "4i", 0.3414, 0, 0.7748], ["Br", "8j", 0.0984, 0.2331, 0.7301]], "relaxed_in": "r²SCAN+rVV10", "starting_structure": "a calculated one, made by putting other elements into a structure from the Materials Project or the Crystallography Open Database and relaxing it with the learned potential PET-OMat"}, "ground_state": {"method": "r²SCAN+rVV10", "program": "our DFT code", "energy_above_hull_meV_per_atom": 21, "magnetic_order": "none"}, "notes_on_the_results": {"notes": ["Part of Pb 6p lies far down, among the s bands, which pull its lower mark down to −13.3 eV, and can pull its centre too, which comes out at −3.42 eV, so neither is given as a value.", "Part of Ga 4p lies far down, among the s bands, which pull its lower mark down to −14.3 eV, and can pull its centre too, which comes out at −6.19 eV, so neither is given as a value.", "The remaining notes are on the crystal's structure and ground state.", "The crystal lies 21 meV per atom above another structure of this formula, one from Alexandria in space group C2/c."]}, "run_times": {"this_property": ["Our DFT code, r²SCAN+rVV10 single point with density of states (11 atoms, 4×4×4 k-mesh, 576-point k-mesh for the density of states): 49 s on 16 vCPUs (Intel Xeon)."]}}